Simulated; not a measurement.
{"formula": "ZnSnAs2", "space_group": "I-42d", "property": "the elastic constants, and the bulk, shear and Young's moduli, in a hybrid", "method": {"name": "small strains in a hybrid, starting from the crystal as relaxed in PBE0", "program": "dft", "run_in": "PBE0", "as_run": ["The DFT code strained the relaxed crystal in PBE0. Its stresses are corrected for a coarse k-mesh by runs of r²SCAN."], "in_general": "The crystal is strained slightly along each independent direction, in the hybrid that relaxed it and its own magnetic order. Each cell's atoms are relaxed on a coarse k-mesh, and r²SCAN's change of stress on a fine one corrects for that, except in a magnetic or correlated insulator, or where a strain nearly closes r²SCAN's gap. The moduli are Hill's means at 0 K. The DFT code relaxes the crystal and each strained cell's atoms, and gives the stresses. Our own scripts combine them and fit the constants."}, "notes": ["The DFT code strained the relaxed crystal in PBE0. Its stresses are corrected for a coarse k-mesh by runs of r²SCAN."], "structure": {"cell": {"a": 5.878, "c": 11.771}, "sites": [["Zn", "4a", 0, 0, 0], ["Sn", "4b", 0, 0, 0.5], ["As", "8d", 0.2304, 0.25, 0.125]], "relaxed_in": "PBE0", "starting_structure": "a measured one from the Crystallography Open Database"}, "values": {"bulk_modulus_in_GPa": 62, "shear_modulus_in_GPa": 36, "Young's_modulus_in_GPa": 91}, "notes_on_the_results": {"notes": ["Elastic constants in GPa (atoms relaxed under strains of about 1%, x along a and y in the plane of a and b): C₁₁ = 93.8, C₁₂ = 46.1, C₁₃ = 46.2, C₃₃ = 96.5, C₄₄ = 47.1, C₆₆ = 46.8.", "A polycrystal, by Hill's mean: bulk modulus 62.3 GPa, shear modulus 36.1 GPa, Young's modulus 90.7 GPa, Poisson's ratio 0.26.", "Held at the hybrid's lattice and not its own, and with its atoms relaxed, r²SCAN gives a bulk modulus of 60.8 GPa and a shear modulus of 35.5 GPa."]}, "run_times": {"this_calculation": ["r²SCAN relaxation in a fixed cell for the elastic constants, 5 runs (8 atoms, 12×12×12 k-mesh): from 94 s (3 steps) to 6.9 min (6 steps) on 16 vCPUs (AMD EPYC), summing to 22 min.", "PBE0 relaxation in a fixed cell for the elastic constants, 4 runs (8 atoms, 75 k-points, 3 steps): 2.6 to 6.9 min each on 16 vCPUs, summing to 16 min.", "r²SCAN single point for the elastic constants, 4 runs (8 atoms, 75 k-points): 8 to 10 s each on 4 vCPUs (AMD EPYC), summing to 35 s.", "r²SCAN single point for the elastic constants, 4 runs (8 atoms, 12×12×12 k-mesh): 18 to 68 s each on 16 vCPUs, summing to 2.3 min.", "Together these used 11 vCPU-hours."]}}